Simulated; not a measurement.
{"formula": "TeO2", "space_group": "Pbca", "property": "infrared spectrum", "method": {"name": "r²SCAN+rVV10, from the harmonic vibrations at Γ and the Born charges, with the response to a field in r²SCAN", "program": "dft", "known_error": "In our tests of r²SCAN on 200 measured infrared and Raman lines of 41 crystals, half of the frequencies were within 1.6% and nine in ten within 7%, soft ones worst, but no intensity was compared with a measurement."}, "notes": ["By symmetry, the optical modes are 9Ag + 9B1g + 9B2g + 9B3g, seen in Raman spectra alone; 8B1u + 8B2u + 8B3u, seen in infrared spectra alone; and 9Au, seen in neither.", "Only a few kinds of bond are examined in naming a mode's motion, so it may also stretch others.", "The lines are at their harmonic, transverse frequencies. Stability away from Γ wasn't calculated. Intensities are areas, averaged over directions and for a mole of the formula as it's written. A relative one has the largest as 100, and is null where symmetry forbids the line. Brackets give the direction of the field that is absorbed. Only the main shares of the kinetic energy are given.", "The values leave out spin–orbit coupling.", "The remaining notes are on the crystal's structure and ground state.", "A crystal with this formula and space group has been made, but this one began from another, predicted structure, and needn't have the same arrangement of atoms.", "The gap in r²SCAN+rVV10 is typically 20 to 30% too narrow, by our tests."], "structure": {"cell": {"a": 5.21, "b": 13.784, "c": 5.105}, "sites": [["Te", "8c", 0.1869, 0.1276, 0.0755], ["O", "8c", 0.0171, 0.2076, 0.3325], ["O", "8c", 0.1375, 0.5476, 0.3272]], "relaxed_in": "r²SCAN+rVV10", "starting_structure": "a calculated one from the Alexandria database"}, "values": {"infrared_active_lines": 24, "strongest_line_cm-1": 363, "its_intensity_km_per_mol": 1172, "total_intensity_km_per_mol": 2527, "highest_polar_longitudinal_frequency_cm-1": 720, "lines": [{"frequency_cm-1": 22, "symmetry": "B2u (∥ b)", "relative_intensity": 0, "raman_active": false, "kinetic_energy": "Te 73%, O 27%"}, {"frequency_cm-1": 41, "symmetry": "B2g", "relative_intensity": null, "raman_active": true, "kinetic_energy": "Te 81%, O 19%"}, {"frequency_cm-1": 44, "symmetry": "Au", "relative_intensity": null, "raman_active": false, "kinetic_energy": "Te 77%, O 23%"}, {"frequency_cm-1": 46, "symmetry": "Ag", "relative_intensity": null, "raman_active": true, "kinetic_energy": "Te 77%, O 23%"}, {"frequency_cm-1": 48, "symmetry": "B1g", "relative_intensity": null, "raman_active": true, "kinetic_energy": "Te 71%, O 29%"}, {"frequency_cm-1": 54, "symmetry": "B1u (∥ c)", "relative_intensity": 0, "raman_active": false, "kinetic_energy": "Te 73%, O 27%"}, {"frequency_cm-1": 70, "symmetry": "B3u (∥ a)", "relative_intensity": 0, "raman_active": false, "kinetic_energy": "Te 73%, O 27%"}, {"frequency_cm-1": 85, "symmetry": "B1g", "relative_intensity": null, "raman_active": true, "kinetic_energy": "Te 80%, O 20%"}, {"frequency_cm-1": 86, "symmetry": "B3g", "relative_intensity": null, "raman_active": true, "kinetic_energy": "Te 84%, O 16%"}, {"frequency_cm-1": 90, "symmetry": "Ag", "relative_intensity": null, "raman_active": true, "kinetic_energy": "Te 58%, O 42%"}, {"frequency_cm-1": 100, "symmetry": "Au", "relative_intensity": null, "raman_active": false, "kinetic_energy": "Te 97%"}, {"frequency_cm-1": 107, "symmetry": "B2g", "relative_intensity": null, "raman_active": true, "kinetic_energy": "Te 93%"}, {"frequency_cm-1": 115, "symmetry": "B3g", "relative_intensity": null, "raman_active": true, "kinetic_energy": "Te 98%"}, {"frequency_cm-1": 157, "symmetry": "B1u (∥ c)", "relative_intensity": 0, "raman_active": false, "kinetic_energy": "O 74%, Te 26%"}, {"frequency_cm-1": 162, "symmetry": "Ag", "relative_intensity": null, "raman_active": true, "kinetic_energy": "O 71%, Te 29%"}, {"frequency_cm-1": 164, "symmetry": "B3u (∥ a)", "relative_intensity": 8, "raman_active": false, "kinetic_energy": "O 87%"}, {"frequency_cm-1": 167, "symmetry": "B1g", "relative_intensity": null, "raman_active": true, "kinetic_energy": "O 81%, Te 19%"}, {"frequency_cm-1": 183, "symmetry": "B2u (∥ b)", "relative_intensity": 0, "raman_active": false, "kinetic_energy": "O 82%, Te 18%"}, {"frequency_cm-1": 185, "symmetry": "B2g", "relative_intensity": null, "raman_active": true, "kinetic_energy": "O 91%"}, {"frequency_cm-1": 191, "symmetry": "Au", "relative_intensity": null, "raman_active": false, "kinetic_energy": "O 89%"}, {"frequency_cm-1": 199, "symmetry": "Ag", "relative_intensity": null, "raman_active": true, "kinetic_energy": "O 62%, Te 38%"}, {"frequency_cm-1": 214, "symmetry": "B3g", "relative_intensity": null, "raman_active": true, "kinetic_energy": "O 78%, Te 22%"}, {"frequency_cm-1": 215, "symmetry": "B3u (∥ a)", "relative_intensity": 1, "raman_active": false, "kinetic_energy": "O 59%, Te 41%"}, {"frequency_cm-1": 224, "symmetry": "B1g", "relative_intensity": null, "raman_active": true, "kinetic_energy": "O 65%, Te 35%"}, {"frequency_cm-1": 231, "symmetry": "Ag", "relative_intensity": null, "raman_active": true, "kinetic_energy": "Te 59%, O 41%"}, {"frequency_cm-1": 233, "symmetry": "B2u (∥ b)", "relative_intensity": 0, "raman_active": false, "kinetic_energy": "O 73%, Te 27%"}, {"frequency_cm-1": 247, "symmetry": "B1g", "relative_intensity": null, "raman_active": true, "kinetic_energy": "Te 66%, O 34%"}, {"frequency_cm-1": 247, "symmetry": "B3u (∥ a)", "relative_intensity": 0, "raman_active": false, "kinetic_energy": "Te 57%, O 43%"}, {"frequency_cm-1": 249, "symmetry": "Au", "relative_intensity": null, "raman_active": false, "kinetic_energy": "Te 93%"}, {"frequency_cm-1": 256, "symmetry": "B1u (∥ c)", "relative_intensity": 0, "raman_active": false, "kinetic_energy": "Te 94%"}, {"frequency_cm-1": 258, "symmetry": "B3g", "relative_intensity": null, "raman_active": true, "kinetic_energy": "Te 78%, O 22%"}, {"frequency_cm-1": 259, "symmetry": "B2u (∥ b)", "relative_intensity": 0, "raman_active": false, "kinetic_energy": "Te 71%, O 29%"}, {"frequency_cm-1": 260, "symmetry": "B2g", "relative_intensity": null, "raman_active": true, "kinetic_energy": "Te 93%"}, {"frequency_cm-1": 344, "symmetry": "Au", "relative_intensity": null, "raman_active": false, "kinetic_energy": "O 96%"}, {"frequency_cm-1": 344, "symmetry": "B1u (∥ c)", "relative_intensity": 7, "raman_active": false, "kinetic_energy": "O 90%"}, {"frequency_cm-1": 345, "symmetry": "B3g", "relative_intensity": null, "raman_active": true, "kinetic_energy": "O 97%"}, {"frequency_cm-1": 346, "symmetry": "B2g", "relative_intensity": null, "raman_active": true, "kinetic_energy": "O 92%"}, {"frequency_cm-1": 359, "symmetry": "Ag", "relative_intensity": null, "raman_active": true, "kinetic_energy": "O 81%, Te 19%", "motion": "stretches Te–O"}, {"frequency_cm-1": 359, "symmetry": "B2u (∥ b)", "relative_intensity": 22, "raman_active": false, "kinetic_energy": "O 85%", "motion": "stretches Te–O"}, {"frequency_cm-1": 363, "symmetry": "B3u (∥ a)", "relative_intensity": 100, "raman_active": false, "kinetic_energy": "O 84%, Te 16%", "motion": "stretches Te–O"}, {"frequency_cm-1": 404, "symmetry": "B1g", "relative_intensity": null, "raman_active": true, "kinetic_energy": "O 89%", "motion": "stretches Te–O"}, {"frequency_cm-1": 452, "symmetry": "B2g", "relative_intensity": null, "raman_active": true, "kinetic_energy": "O 97%", "motion": "stretches Te–O"}, {"frequency_cm-1": 454, "symmetry": "B3g", "relative_intensity": null, "raman_active": true, "kinetic_energy": "O 97%", "motion": "stretches Te–O"}, {"frequency_cm-1": 456, "symmetry": "Au", "relative_intensity": null, "raman_active": false, "kinetic_energy": "O 96%", "motion": "stretches Te–O"}, {"frequency_cm-1": 481, "symmetry": "B1u (∥ c)", "relative_intensity": 7, "raman_active": false, "kinetic_energy": "O 98%", "motion": "stretches Te–O"}, {"frequency_cm-1": 494, "symmetry": "B3u (∥ a)", "relative_intensity": 2, "raman_active": false, "kinetic_energy": "O 100%", "motion": "stretches Te–O"}, {"frequency_cm-1": 499, "symmetry": "Ag", "relative_intensity": null, "raman_active": true, "kinetic_energy": "O 99%", "motion": "stretches Te–O"}, {"frequency_cm-1": 500, "symmetry": "B1u (∥ c)", "relative_intensity": 0, "raman_active": false, "kinetic_energy": "O 97%", "motion": "stretches Te–O"}, {"frequency_cm-1": 504, "symmetry": "B2u (∥ b)", "relative_intensity": 7, "raman_active": false, "kinetic_energy": "O 98%", "motion": "stretches Te–O"}, {"frequency_cm-1": 510, "symmetry": "B2g", "relative_intensity": null, "raman_active": true, "kinetic_energy": "O 98%", "motion": "stretches Te–O"}, {"frequency_cm-1": 513, "symmetry": "B1g", "relative_intensity": null, "raman_active": true, "kinetic_energy": "O 100%", "motion": "stretches Te–O"}, {"frequency_cm-1": 515, "symmetry": "Au", "relative_intensity": null, "raman_active": false, "kinetic_energy": "O 99%", "motion": "stretches Te–O"}, {"frequency_cm-1": 523, "symmetry": "B3g", "relative_intensity": null, "raman_active": true, "kinetic_energy": "O 99%", "motion": "stretches Te–O"}, {"frequency_cm-1": 541, "symmetry": "B2u (∥ b)", "relative_intensity": 31, "raman_active": false, "kinetic_energy": "O 90%", "motion": "stretches Te–O"}, {"frequency_cm-1": 598, "symmetry": "Ag", "relative_intensity": null, "raman_active": true, "kinetic_energy": "O 85%, Te 15%", "motion": "stretches Te–O"}, {"frequency_cm-1": 613, "symmetry": "B3u (∥ a)", "relative_intensity": 7, "raman_active": false, "kinetic_energy": "O 86%", "motion": "stretches Te–O"}, {"frequency_cm-1": 633, "symmetry": "B1g", "relative_intensity": null, "raman_active": true, "kinetic_energy": "O 85%, Te 15%", "motion": "stretches Te–O"}, {"frequency_cm-1": 633, "symmetry": "B3g", "relative_intensity": null, "raman_active": true, "kinetic_energy": "O 96%", "motion": "stretches Te–O"}, {"frequency_cm-1": 636, "symmetry": "Au", "relative_intensity": null, "raman_active": false, "kinetic_energy": "O 95%", "motion": "stretches Te–O"}, {"frequency_cm-1": 641, "symmetry": "B2g", "relative_intensity": null, "raman_active": true, "kinetic_energy": "O 95%", "motion": "stretches Te–O"}, {"frequency_cm-1": 650, "symmetry": "B1u (∥ c)", "relative_intensity": 0, "raman_active": false, "kinetic_energy": "O 96%", "motion": "stretches Te–O"}, {"frequency_cm-1": 659, "symmetry": "B1u (∥ c)", "relative_intensity": 20, "raman_active": false, "kinetic_energy": "O 93%", "motion": "stretches Te–O"}, {"frequency_cm-1": 677, "symmetry": "Ag", "relative_intensity": null, "raman_active": true, "kinetic_energy": "O 97%", "motion": "stretches Te–O"}, {"frequency_cm-1": 679, "symmetry": "B3u (∥ a)", "relative_intensity": 2, "raman_active": false, "kinetic_energy": "O 95%", "motion": "stretches Te–O"}, {"frequency_cm-1": 681, "symmetry": "Au", "relative_intensity": null, "raman_active": false, "kinetic_energy": "O 92%", "motion": "stretches Te–O"}, {"frequency_cm-1": 687, "symmetry": "B2u (∥ b)", "relative_intensity": 0, "raman_active": false, "kinetic_energy": "O 97%", "motion": "stretches Te–O"}, {"frequency_cm-1": 689, "symmetry": "B1g", "relative_intensity": null, "raman_active": true, "kinetic_energy": "O 97%", "motion": "stretches Te–O"}, {"frequency_cm-1": 707, "symmetry": "B2g", "relative_intensity": null, "raman_active": true, "kinetic_energy": "O 93%", "motion": "stretches Te–O"}, {"frequency_cm-1": 716, "symmetry": "B3g", "relative_intensity": null, "raman_active": true, "kinetic_energy": "O 92%", "motion": "stretches Te–O"}]}, "ground_state": {"method": "r²SCAN+rVV10", "program": "dft", "energy_above_hull_meV_per_atom": 9, "magnetic_order": "none"}, "notes_on_the_results": {"notes": ["The Born charges, as means over directions and each element's atoms, are 4.25 for Te and −2.13 for O. A line's dipole needn't follow from the mean Born charges, since their principal values run from 3.03 to 5.60 for Te and from −3.25 to −0.72 for O.", "The remaining notes are on the crystal's structure and ground state.", "The crystal lies 9 meV per atom above another structure of this formula, a measured one (COD 1530871) in space group P4_32_12, whose strongest bonds, judged by their lengths, form a three-dimensional network."]}, "run_times": {"this_property": ["r²SCAN+rVV10 finite-difference Γ-point phonons with their ground state (24 atoms, 32 k-points): 1.8 min on 16 vCPUs (AMD EPYC).", "r²SCAN DFPT permittivity and Born charges with their ground state (24 atoms, 32 k-points, further k-points of its own for the field's response): 25 s on 16 vCPUs (AMD EPYC).", "Together these used 35 vCPU-minutes."]}}